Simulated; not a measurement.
{"formula": "BaBi2O4", "space_group": "C2/m", "property": "point defect", "of": {"defect": "interstitial H"}, "method": {"name": "r²SCAN+rVV10 supercell at one k-point, searched from several starting structures in PBEsol, corrected for its size, and set against HSE06's band edges", "program": "VASP 6.6.1, with our DFT code for the band edges and the permittivity, and pydefect 0.10.1 for the correction", "known_error": "Hydrogen's levels were 0.07 eV from measured ones on average in eight semiconductors, though in wide gaps it came out deep where a shallow state is also seen; formation energies were 0.5 eV off for Schottky and Frenkel pairs, nearly all in halides, and a like calculation of neutral oxygen vacancies was 0.8 eV off."}, "notes": ["Charges from +1 to −1 were calculated, in a supercell of 56 atoms whose images lie 10.7 Å apart. There, at one mean-value k-point, away from Γ, VASP relaxed eleven defect structures with PBEsol, and then, with r²SCAN+rVV10, the best at each charge that the defect held. A relaxation stops, often at its first step in the second functional, once it is predicted to gain under 4 meV more in the first or 8 meV in the second, and that gain is counted. One that runs out of steps may have up to 50 meV left. The size correction (after Kumagai and Oba) uses a static permittivity of 9 to 38 by axis.", "Only its likeliest places were calculated, so a lower one may have been missed. Only the nearest neighbours are listed, so longer bonds may be left out. In such a compound of Bi, HSE06's gap may be too wide as well as too narrow, and the levels' depths err with it. The edges' error also passes into the formation energies of charged states, and of those with a shallow or localised carrier.", "The remaining notes are on the crystal's structure and ground state.", "Without spin–orbit coupling, a wide gap in r²SCAN+rVV10 of an oxide of Bi is typically within about 10% of the measured edge of absorption.", "With spin–orbit coupling a gap in r²SCAN+rVV10 is usually too narrow, so it needn't be nearer the real one than the gap without."], "caution": "The crystal's structure or ground state is in some doubt; see the notes after the results.", "structure": {"cell": {"a": 19.614, "b": 4.425, "c": 6.076, "beta": 91.65}, "sites": [["Ba", "4i", 0.232, 0, 0.2672], ["Bi", "4i", 0.0993, 0, 0.8142], ["Bi", "4i", 0.4296, 0, 0.736], ["O", "4i", 0.0843, 0, 0.165], ["O", "4i", 0.2022, 0, 0.8403], ["O", "4i", 0.3367, 0, 0.5785], ["O", "4i", 0.4033, 0, 0.0739]], "relaxed_in": "r²SCAN+rVV10", "starting_structure": "a calculated one, made by putting other elements into a structure from the Materials Project or the Crystallography Open Database and relaxing it with the learned potential PET-OMat"}, "values": {"host_band_gap_eV": 3.72, "stable_charges": [1, -1], "transition_levels": [{"charges": "+1/-1", "above_valence_band_eV": 3.16, "below_conduction_band_eV": 0.56}], "formation_energy_with_fermi_level_at_valence_band_top_eV": {"+1": -1.92, "-1": 4.4}, "formation_energy_with_fermi_level_in_mid_gap_eV": -0.06, "growth_for_these_energies": {"favours_the_defect": "most", "chemical_potentials_from_elements_at_0_K_eV": {"H": -0.71}, "in_equilibrium_with": ["H₂ gas at 1000 K and 1 bar"]}}, "ground_state": {"method": "r²SCAN+rVV10", "program": "our DFT code", "energy_above_hull_meV_per_atom": 0, "magnetic_order": "none"}, "notes_on_the_results": {"notes": ["Aligned by the mean electrostatic potential, HSE06's valence-band top lies 0.52 eV below r²SCAN+rVV10's, and its conduction-band bottom 0.19 eV above r²SCAN+rVV10's, whose gap is 3.02 eV with the supercell's settings. These values leave out spin–orbit coupling, which narrows the ground state's gap by 0.16 eV. Unless it is said below, a deep level stays put while those edges move, so its depth changes by that edge's shift.", "The level (+1/−1) takes more than one electron at once (negative U), and there the charge 0 lies 0.54 eV higher by a hydrogen-like estimate.", "At a charge of +1, it has 1 O at 0.98 Å. At a charge of −1, it has 4 Bi at 2.45 to 2.77 Å and 2 O at 2.78 Å.", "H₂ is taken as no richer than at 1000 K and 1 bar, and all else is at 0 K. Steam and hydrogen's other gaseous compounds are counted only as solids at 0 K, so in a crystal that hydrogen reduces easily the true formation energy is higher. With the Fermi level less than 1.92 eV above the valence-band top its energy is below zero, so it would form until it had pushed the Fermi level back.", "The remaining notes are on the crystal's structure and ground state.", "The crystal's relaxation moved far from the starting structure."]}, "run_times": {"this_property": ["Our DFT code, r²SCAN single point (14 atoms, 36 k-points): 8 s on 4 vCPUs (AMD EPYC 9R45).", "Our DFT code, r²SCAN single point (14 atoms, 144 k-points): 12 s on 16 vCPUs (AMD EPYC).", "Our DFT code, r²SCAN single point with band energies, 4 runs (14 atoms): from 13 s (100 k-points, bands at 4 k-points) to 29 s (36 k-points, bands at 90 k-points) on 4 vCPUs (Intel Xeon), summing to 86 s.", "Our DFT code, HSE06 single point with band energies (14 atoms, 25 k-points, bands at 6 k-points): 93 s on 16 vCPUs (AMD EPYC).", "Our DFT code, r²SCAN DFPT Γ-point phonons, permittivity and Born charges with their ground state (14 atoms, 36 k-points, further k-points of its own for the field's response): 1.7 min on 4 vCPUs (Intel Xeon 6975P-C).", "pydefect, finite-size charge corrections, 12 runs: 2 to 3 s each on 4 vCPUs (AMD EPYC), summing to 28 s.", "Its runs, timed or not, include those on the perfect crystal, and any on an element, but not those behind its hull of competing phases."]}}